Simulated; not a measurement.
{"formula": "K3Ca2US6", "space_group": "C2/m", "property": "effective masses", "method": {"name": "r²SCAN+rVV10 without spin–orbit coupling or phonons, as the bare bands' conductivity masses, averaged over each edge's carriers at 300 K", "program": "The DFT code and BoltzTraP2 26.3.1"}, "notes": ["A carrier's mass is the harmonic mean over directions.", "The distance to the next band is the least at one k-point, among the states within 0.1 eV of the edge.", "A density-of-states mass is that of one band with both spins which would hold as many carriers.", "The moments are held in their order, which a real crystal may have lost at 300 K. Another order, even of nearly the same energy, can halve or double a heavy mass.", "Values are capped at 50 mₑ. A heavier mass is only rough, and the interpolation's noise can make it far too light.", "In reality an actinide's 5f bands are much changed by spin–orbit coupling and by correlation, which are left out, so the figures for any edge that is made of them are only a rough guide.", "Coordinates of k are in the reciprocal axes of the conventional cell.", "The remaining notes are on the crystal's structure and ground state.", "A partly filled 5f shell has several states in r²SCAN, and a calculation can end in one that is up to 0.1 eV per atom above the lowest, with another gap and another ranking of the magnetic orders.", "The ground state's moments on uranium are the spins alone, without the orbital moments that spin–orbit coupling brings. The real moments on uranium, and their order, may be quite different, or they may vanish.", "r²SCAN puts the filled 5f levels of uranium too high and the empty ones too low, so the real gap may be much wider than r²SCAN's.", "With spin–orbit coupling a gap in r²SCAN+rVV10 is usually too narrow, so it needn't be nearer the real one than the gap without.", "r²SCAN+rVV10 can choose the wrong magnetic order, or give one to a crystal that really has none."], "caution": "Some of these results are doubtful; see the notes after them.", "values": {"electron_mass_mₑ": 8.1, "electron_masses_by_direction_mₑ": {"along b": 6.3, "at 2° from a": 7.6, "at 2° from the normal to the ab plane": 12}, "electron_density_of_states_mass_mₑ": 10, "effective_density_of_conduction_states_at_300_K_per_cm3": 8e+20, "conduction_bottom_at": "zone-boundary point k = (0.5, 0.5, 0)", "distance_to_the_next_conduction_band_of_its_spin_eV": 0.0, "distance_to_the_conduction_bottom_of_the_other_spin_eV": 0.39, "hole_mass_mₑ": "over 50", "hole_masses_by_direction_mₑ": {"at 3° from [10−1]": "over 50", "along b": "over 50", "along [101]": "over 50"}, "hole_density_of_states_mass_mₑ": 23, "effective_density_of_valence_states_at_300_K_per_cm3": 2.8e+21, "valence_top_at": "Γ", "distance_to_the_next_valence_band_of_its_spin_eV": 0.67, "distance_to_the_valence_top_of_the_other_spin_eV": 0.72}, "structure": {"cell": {"a": 7.046, "b": 12.196, "c": 7.603, "beta": 107.99}, "sites": [["K", "2a", 0, 0, 0], ["K", "4g", 0, 0.3278, 0], ["Ca", "4h", 0, 0.1662, 0.5], ["U", "2d", 0, 0.5, 0.5], ["S", "4i", 0.2577, 0, 0.7051], ["S", "8j", 0.2241, 0.3439, 0.704]], "relaxed_in": "r²SCAN+rVV10", "starting_structure": "a calculated one from the Alexandria database"}, "ground_state": {"method": "r²SCAN+rVV10", "program": "dft", "energy_above_hull_meV_per_atom": 0, "magnetic_order": "ferromagnetic", "kind_of_order_is_decided_in_this_method": false}, "notes_on_the_results": {"notes": ["The valence band comes within 0.02 eV of its top at the zone-boundary point k = (0.5, 0.5, 0) too.", "Holes, whose edge lies at Γ: 2600 mₑ at 3° from [10−1], 3100 along b and 4100 along [101], with a harmonic mean of 3100. Their band comes within 0.02 eV of that edge at the zone-boundary point k = (0.5, 0.5, 0), where the gap counts as direct. Their density-of-states mass, that of one band with both spins which would hold as many carriers as all their valleys do, is 23.4 mₑ. At the edge's own wavevector, the next band of its spin lies 1.02 eV lower. Among the states within 0.1 eV of the edge, that vertical distance falls to about 0.67 eV. The other spin's edge lies about 0.72 eV lower.", "HSE06 puts the conduction bottom at zone-boundary point k = (0, 0, 0.5), so the electrons' masses may differ from these.", "HSE06 puts the valence top at zone-boundary point k = (0.5, 0.5, −0.5), so the holes' masses may differ from these.", "The gap of these bands, 1.49 eV, is well under HSE06's, 2.97, so their edges may be other states than the real ones, or have other shapes.", "A check of the slopes at some points suggests that the interpolation makes the electrons about 8% too heavy.", "The remaining notes are on the crystal's structure and ground state.", "The magnetic order is undecided, since the lowest states are too close to rank with confidence. The spins lie 7.0 Å or more apart and hardly couple, so they would be paramagnetic at all but the lowest temperatures."], "on_the_method": {"known_error": "We have no test on magnets or on bands as narrow as its electrons' and holes', whose masses depend strongly on the functional, and whose real carriers often hop as small polarons."}}, "run_times": {"this_property": ["r²SCAN+rVV10 single point with band energies, 5 runs (12 atoms, 180 k-points, spin-polarised): from 22 s (bands at 125 k-points) to 56 s (bands at 320 k-points) on 16 vCPUs, summing to 2.8 min.", "BoltzTraP2, band interpolation and Boltzmann transport (12 atoms, 10 bands, 430 irreducible k-points): 7 s on 4 vCPUs (AMD EPYC).", "Together these used 46 vCPU-minutes."]}}